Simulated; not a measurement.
{"formula": "BaAgSb", "space_group": "P6_3/mmc", "property": "point defect", "of": {"defect": "K on Ba's site"}, "method": {"name": "HSE06 supercell at one k-point, with the atoms held where r²SCAN+rVV10 left them after a search in PBEsol, and corrected for its size", "program": "VASP 6.6.1, with our DFT code for the band gap and the permittivities, and pydefect 0.10.1 for the correction", "known_error": "Only two deep acceptors' levels were checked, which were 0.06 and 0.13 eV deeper than measured."}, "notes": ["Charges from +1 to −1 were calculated, in a supercell of 48 atoms whose images lie 9.7 Å apart. There, at one mean-value k-point, away from Γ, VASP relaxed eight defect structures with PBEsol, and then, with r²SCAN+rVV10, the best at each charge that the defect held. A relaxation stops, often at its first step in the second functional, once it is predicted to gain under 4 meV more in the first or 8 meV in the second, and that gain is counted. One that runs out of steps may have up to 50 meV left. The size correction (after Kumagai and Oba) uses a static permittivity of 19 to 20 by axis.", "The remaining notes are on the crystal's structure and ground state.", "With spin–orbit coupling a gap in r²SCAN+rVV10 is usually too narrow, so it needn't be nearer the real one than the gap without."], "caution": "Some of these results are doubtful; see the notes after them.", "structure": {"cell": {"a": 4.843, "c": 9.202}, "sites": [["Ba", "2a", 0, 0, 0], ["Ag", "2c", "1/3", "2/3", 0.25], ["Sb", "2d", "1/3", "2/3", 0.75]], "relaxed_in": "r²SCAN+rVV10", "starting_structure": "a calculated one from the Materials Project"}, "values": {"stable_charges": null, "transition_levels": null}, "ground_state": {"method": "r²SCAN+rVV10", "program": "our DFT code", "energy_above_hull_meV_per_atom": 0, "magnetic_order": "none"}, "notes_on_the_results": {"notes": ["VASP then ran HSE06 on two of the defect's structures and on the perfect cell, with the atoms held. Those are the states that were stable in r²SCAN or might become so, and the hybrid hasn't tested any other charge. The valence-band top is the perfect cell's highest level, moved by r²SCAN's step from its k-point to the true top, and the gap of 0.5 eV is HSE06's by our DFT code. These values leave out spin–orbit coupling, which narrows the ground state's gap by 0.16 eV.", "Its levels in HSE06 aren't settled, since not every run finished soundly.", "Counting from the valence-band top, the study from r²SCAN+rVV10's energies, in the same gap, has (0/−1) shallow, under 0.01 eV from the valence-band top by a hydrogen-like model.", "These further numbers aren't settled. HSE06 has only a state at a charge of −1, and so no level.", "The remaining notes are on the crystal's structure and ground state.", "In r²SCAN+rVV10, a gap as narrow as this crystal's is often half the real one, or less."]}, "run_times": {"this_property": ["Our DFT code, r²SCAN single point, 2 runs (6 atoms): 6 s (75 k-points) and 8 s (256 k-points) on 4 vCPUs (AMD EPYC).", "Our DFT code, r²SCAN single point with band energies, 4 runs (6 atoms): from 5 s (144 k-points, bands at 4 k-points) to 11 s (196 k-points, bands at 84 k-points) on 4 vCPUs (AMD EPYC), summing to 30 s.", "Our DFT code, HSE06 single point (6 atoms, 108 k-points): 20 s on 16 vCPUs (AMD EPYC).", "Our DFT code, r²SCAN DFPT Γ-point phonons, permittivity and Born charges with their ground state (6 atoms, 196 k-points, 726-point k-mesh for the density and further k-points of its own for the field's response): 65 s on 16 vCPUs (AMD EPYC).", "pydefect, finite-size charge corrections, 10 runs: 2 to 3 s each on 4 vCPUs, summing to 22 s.", "Its runs, timed or not, include those on the perfect crystal, and the semilocal search for the defect's structures."]}}